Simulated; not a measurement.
{"formula": "ScFe4Al8", "space_group": "I4/mmm", "property": "relaxed structure and formation energy", "method": {"name": "r²SCAN", "program": "dft", "known_error": "On magnetic metals in our tests, it missed measured formation enthalpies by 0.08 eV per atom and volumes by 2% on average."}, "notes": ["A learned potential took the relaxation's first steps, and DFT finished it. No distortion of lower symmetry was looked for, except any that an order of spins or orbitals brings, so the crystal may be unstable against one.", "The hull is built from a list of measured and predicted phases of these elements, in the same method. Most of those were relaxed by a learned potential and then loosely by DFT, which in a few left the potential's cell as it was.", "In our tests the cohesive energies of 22 transition metals missed by 0.4 eV per atom on average, and a compound carries its elements' errors in proportion.", "The states at the Fermi level are averaged over about 0.1 eV.", "A label such as Al1 counts that element's sites, in the structure's order.", "Our list of phases has no other structure of this formula, so none was compared.", "r²SCAN puts the magnetic metals Cr, Fe and Co too low in energy beside many of their compounds, so one that has been made can seem unstable, most of all where that element is among its competing phases. In our tests, the formation energies of CoSb, Co₂P, Zr₂Co, HfCo₂, FeGe, FeSi and Cr₃Si lay about 0.1 to 0.2 eV per atom above measured ones, but those of Pt's alloys with Cr or Fe (CrPt₃, FePt, FePt₃ and Fe₃Pt) lay about as far below.", "r²SCAN can give a metal moments that are too large, or that the real one lacks, and can choose the wrong order."], "structure": {"cell": {"a": 8.609, "c": 4.97}, "sites": [["Sc", "2a", 0, 0, 0], ["Fe", "8f", 0.25, 0.25, 0.25], ["Al", "8i", 0.3374, 0, 0], ["Al", "8j", 0.2815, 0.5, 0]], "relaxed_in": "r²SCAN", "before_relaxation": {"source": "a calculated one from the Materials Project", "space_group": "I4/mmm", "cell": {"a": 8.606, "c": 4.965}, "sites": [["Sc", "2a", 0, 0, 0], ["Fe", "8f", 0.25, 0.25, 0.25], ["Al", "8i", 0.3376, 0, 0], ["Al", "8j", 0.2817, 0.5, 0]]}}, "values": {"formation_energy_eV_per_atom": -0.37, "energy_above_hull_meV_per_atom": 0, "cohesive_energy_eV_per_atom": 4.33, "band_gap_eV": 0.0, "states_at_fermi_level_per_eV_per_atom": 0.45, "unenhanced_sommerfeld_coefficient_mJ_per_K2_per_mol_of_atoms": 1.05, "density_g_per_cm3": 4.37, "volume_Å3_per_atom": 14.17, "magnetic_order": "ferromagnetic", "kind_of_order_is_decided_in_this_method": true, "net_moment_μB_per_formula_unit": 6.66, "dimensions_of_bonding": 3, "is_polar": false, "nearest_neighbours_Å": {"Fe–Fe": 2.49, "Fe–Al": 2.5, "Sc–Al": 2.91}, "neighbours": {"Sc": "12 Al (4 at 2.91 and 8 at 3.12 Å) and 8 Fe at 3.29 Å", "Fe": "2 Fe at 2.49 Å, 8 Al (4 at 2.50 and 4 at 2.60 Å) and 2 Sc at 3.29 Å [icosahedron]", "Al1": "4 Fe at 2.60 Å, 9 Al (2 at 2.69, 3 at 2.80 and 4 at 3.18 Å) and 1 Sc at 2.91 Å", "Al2": "4 Fe at 2.50 Å, 6 Al (2 at 2.66, 2 at 2.69 and 2 at 2.80 Å) and 2 Sc at 3.12 Å [distorted icosahedron]"}, "lowest_mixture_of_other_formulas": [{"formula": "ScFe5Al7", "space_group": "Imm2", "share_of_atoms": 0.5, "formation_energy_eV_per_atom": -0.354, "structure_is_by_analogy": true}, {"formula": "FeAl2", "space_group": "I4/mmm", "share_of_atoms": 0.346, "formation_energy_eV_per_atom": -0.251, "structure_is_by_analogy": true}, {"formula": "ScAl3", "space_group": "Pm-3m", "share_of_atoms": 0.154, "formation_energy_eV_per_atom": -0.481, "structure_is_from": "the Materials Project"}], "energy_above_that_mixture_meV_per_atom": -32}, "notes_on_the_results": {"notes": ["The formation energy is relative to hcp Sc (ferromagnetic in r²SCAN, unlike the real metal; the moments lower it by about 40 meV per atom), ferromagnetic bcc Fe and fcc Al.", "The relaxed crystal is itself among the listed phases, one from the Materials Project, and the Materials Project or the COD lists a sample in its space group."]}, "run_times": {"relaxation_and_ground_state": ["r²SCAN single point, 4 runs (13 atoms): from 4 s (256 k-points, light settings) to 17 s (256 k-points, spin-polarised, light settings) on 4 vCPUs (AMD EPYC), summing to 40 s.", "r²SCAN single point, 18 runs (spin-polarised): from 8 s (13 atoms, 256 k-points, light settings) to 2.5 min (52 atoms, 160 k-points) on 16 vCPUs, summing to 10 min.", "r²SCAN relaxation, 5 runs (spin-polarised): from 33 s (13 atoms, 256 k-points, 4 steps) to 2.0 min (52 atoms, 64 k-points, 5 steps) on 16 vCPUs, summing to 6.4 min.", "r²SCAN single point with band energies (13 atoms, 640 k-points, bands at 140 k-points, spin-polarised): 28 s on 16 vCPUs (Intel Xeon).", "Together these used 4.6 vCPU-hours."]}}